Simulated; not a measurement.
{"formula": "Rb2Sc2UTe6", "space_group": "C2/m", "property": "Bader charges", "method": {"name": "r²SCAN+rVV10, with Bader's analysis of the density", "program": "our DFT code", "known_error": "In our tests on over 100 crystals, our DFT code's and VASP's mean charges of an element differed by 0.01 e in the median, and by about 0.3 e at most, in perchlorates, where our DFT code's match a calculation with all the electrons."}, "notes": ["A Bader charge is not an oxidation state: in a salt it's usually smaller, and in an alloy it also counts how the atoms share the space.", "Our own script averages the atoms' charges, and gives any maximum of the density on a bond between two like atoms of a non-metal or metalloid to those atoms.", "The values leave out spin–orbit coupling.", "The remaining notes are on the crystal's structure and ground state.", "A partly filled 5f shell has several states in r²SCAN, and a calculation can end in one that is up to 0.1 eV per atom above the lowest, with another gap and another ranking of the magnetic orders.", "The ground state's moments on uranium are the spins alone, without the orbital moments that spin–orbit coupling brings. The real moments on uranium, and their order, may be quite different, or they may vanish.", "Spin–orbit coupling, which is left out, splits the 5f bands of uranium, and may change the band gap markedly.", "With moments on an open 5f shell, the gap in r²SCAN+rVV10 was typically one to two thirds of HSE06's in our tests, both without spin–orbit coupling, which may narrow them.", "r²SCAN+rVV10 can choose the wrong magnetic order, or give one to a crystal that really has none."], "structure": {"cell": {"a": 7.44, "b": 12.834, "c": 8.924, "beta": 105.44}, "sites": [["Rb", "4g", 0, 0.1631, 0], ["Sc", "4h", 0, 0.3328, 0.5], ["U", "2c", 0, 0, 0.5], ["Te", "4i", 0.2853, 0, 0.3057], ["Te", "8j", 0.2373, 0.1707, 0.6947]], "relaxed_in": "r²SCAN+rVV10", "starting_structure": "a calculated one from the Alexandria database"}, "values": {"mean_charges_e": {"Rb": 0.79, "Sc": 1.71, "U": 1.8, "Te": -1.13}, "mean_basin_volumes_Å3": {"Rb": 30.4, "Sc": 12.0, "U": 22.6, "Te": 47.9}}, "ground_state": {"method": "r²SCAN+rVV10", "program": "our DFT code", "energy_above_hull_meV_per_atom": 18, "magnetic_order": "antiferromagnetic"}, "notes_on_the_results": {"notes": ["The basins leave out 4% of the cell, where the density is under 0.001 electrons per bohr³."]}, "run_times": {"this_property": ["Our DFT code, r²SCAN+rVV10 single point with Bader charges (22 atoms, 64 k-points, spin-polarised): 8.0 min on 16 vCPUs (Intel Xeon)."]}}